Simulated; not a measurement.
{"series": "Films of TiCu (space group P4/nmm) with diffuse faces", "what_changes": "the face and the current's direction", "about": "These values are gathered from the members' own records, and the series may have further members that aren't given here. A pair of members is compared in the methods that have both. The methods disagree on it if two put it in opposite orders, each by more than any stated margin, and it's otherwise too close to tell if one is within that margin. Signs are counted likewise. A percentage is null where the mean size is within the margin. Agreement between methods doesn't show that they're right.", "quantities": [{"quantity": "the resistivity at 10 nm and 295 K, in µΩ cm", "methods_and_checks": ["Plane-wave PAW DFT, on perfect crystals, each at its functional's own 0 K lattice. Each film or square line is a flawless single crystal at 295 K, with the bulk's bands, and with walls that are assumed to scatter every electron diffusely. Grain boundaries, liners, surface states and confinement are left out, so the narrowest widths only show that model's limit. It's solved in the relaxation-time approximation, in which each state takes the transport time of the nearest patch of the Fermi surface in the bulk's full Boltzmann solution for scattering by phonons. A mean is over 192 evenly spread orientations, as for long grains in series. This model passed its lab check on elemental metals' films. With diffuse faces the main method differed from 16 measured rises in resistivity of thin single-crystal films, of 6 elemental metals and nearly all from one laboratory, by 39% on average (12 too low), where our limit for passing is 50%, and gave about half of the one magnet's. It differed from 12 less certain values by a factor of 1.5 on average. An earlier study of this model missed a stricter limit on more films. Lines are unchecked. No compound has a firm check. The indices count a conventional cell whose a, b and c are 3.10, 3.10 and 5.87 Å."], "members": [{"member": "(001), with the current along [100]", "r²SCAN": 19.4, "PBEsol": 18.2, "RPBE": 20.5}, {"member": "(001), with the current at right angles to [100]", "r²SCAN": 19.4, "PBEsol": 18.2, "RPBE": 20.5}, {"member": "(100), with the current along [010]", "r²SCAN": 21.4, "PBEsol": 19.9, "RPBE": 22.6}, {"member": "(100), with the current at right angles to [010]", "r²SCAN": 33.6, "PBEsol": 26.3, "RPBE": 31.1}, {"member": "(110), with the current along [1-10]", "r²SCAN": 20.2, "PBEsol": 18.6, "RPBE": 21.0}, {"member": "(110), with the current at right angles to [1-10]", "r²SCAN": 33.8, "PBEsol": 26.0, "RPBE": 30.9}, {"member": "(101), with the current along [010]", "r²SCAN": 21.3, "PBEsol": 19.7, "RPBE": 22.4}, {"member": "(101), with the current at right angles to [010]", "r²SCAN": 31.6, "PBEsol": 25.4, "RPBE": 29.8}, {"member": "(111), with the current along [1-10]", "r²SCAN": 20.2, "PBEsol": 18.7, "RPBE": 21.1}, {"member": "(111), with the current at right angles to [1-10]", "r²SCAN": 32.6, "PBEsol": 26.0, "RPBE": 30.5}], "agreement": {"margin": 0.3, "all methods": {"on_each_member's_sign": {"agree": 10, "disagree": 0}, "on_each_pair's_order": {"agree": 39, "disagree": 0, "too_close_to_tell": 6}}, "PBEsol against r²SCAN": {"on_each_member's_sign": {"agree": 10, "disagree": 0}, "on_each_pair's_order": {"agree": 39, "disagree": 0, "too_close_to_tell": 6}, "mean_difference": -3.65, "mean_absolute_difference_as_percent_of_the_mean_size": 14.4, "mean_absolute_difference_in_changes_between_members_as_percent_of_their_mean_size": 43.6}, "RPBE against r²SCAN": {"on_each_member's_sign": {"agree": 10, "disagree": 0}, "on_each_pair's_order": {"agree": 41, "disagree": 0, "too_close_to_tell": 4}, "mean_difference": -0.31, "mean_absolute_difference_as_percent_of_the_mean_size": 6.1, "mean_absolute_difference_in_changes_between_members_as_percent_of_their_mean_size": 26.7}}}]}